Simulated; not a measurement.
{"formula": "Ag2CuAsS4", "space_group": "I-4", "property": "surface energy and band edges", "of": {"face": "(1 0 1)", "terminations": ["S, with Cu at 0.40 Å beneath it as cut", "Ag, with S at 0.66 Å beneath it as cut"]}, "method": {"name": "r²SCAN on a slab", "program": "dft"}, "notes": ["The cut breaks 8.9 Ag–S (2.53 to 2.58 Å) and 3.0 Cu–S (2.28 Å) bonds per nm², for the two new faces together.", "The slab's two sides differ, so its energy and stress are their means, and any pair of numbers is in the order of the terminations.", "The slab is bare and stoichiometric. A learned potential (PET-OMat) chose its cut.", "The remaining notes are on the crystal's structure and ground state.", "r²SCAN puts Cu's and Ag's filled d levels too high, so such a compound's gap is typically 0.6 to 1.1 eV too narrow, and can close."], "caution": "Some of these results are doubtful; see the notes after them.", "structure": {"cell": {"a": 5.696, "c": 10.343}, "sites": [["Ag", "2a", 0, 0, 0], ["Ag", "2c", 0, 0.5, 0.25], ["Cu", "2b", 0, 0, 0.5], ["As", "2d", 0, 0.5, 0.75], ["S", "8g", 0.2045, 0.7426, 0.6251]], "relaxed_in": "r²SCAN", "starting_structure": "a calculated one from the Alexandria database", "slab": {"atoms": 40, "thickness_A": 24.9, "surface_cell": {"a": 5.7, "b": 6.55, "gamma": 115.8}}}, "values": {"mean_surface_energy_J_per_m2": null, "ionisation_energy_eV": null, "electron_affinity_eV": null}, "ground_state": {"method": "r²SCAN", "program": "dft", "energy_above_hull_meV_per_atom": 13, "magnetic_order": "none"}, "notes_on_the_results": {"notes": ["As cut, the slab seems to have an electric field inside, from a polar cut or from charge that passes between its sides, and it wasn't relaxed. Another termination of this face needn't have one. Such a field tilts a slab's levels, and makes its energy depend on its thickness. So its figures are unreliable, and none is given as a value."], "on_the_method": {"known_error": "None applies, since it gives no value."}}, "run_times": {"this_property": ["The learned potential PET-OMat, first guess at the structure, which DFT may not use (8 atoms): 14 s on 4 vCPUs (Intel Xeon).", "The learned potential PET-OMat, screening and relaxations of candidate slabs, 3 runs (at most 128 atoms): from 44 s (1 face) to 7.4 min (14 faces) on 16 vCPUs, summing to 9.8 min.", "r²SCAN single point, 20 runs: from 16 s (24 atoms, 25 k-points, cell with vacuum) to 2.8 min (40 atoms, 90 k-points, cell with vacuum) on 16 vCPUs (AMD EPYC), summing to 23 min.", "r²SCAN single point, 5 runs: from 21 s (24 atoms, 9 k-points, cell with vacuum) to 46 s (16 atoms, 108 k-points) on 4 vCPUs (AMD EPYC), summing to 2.4 min.", "r²SCAN relaxation in a fixed cell, 9 runs (cell with vacuum): from 26 s (24 atoms, 16 k-points, 6 steps) to 3.4 min (80 atoms, 12 k-points, 6 steps) on 16 vCPUs (AMD EPYC), summing to 14 min.", "r²SCAN single point with band energies, 3 runs (cell with vacuum): from 77 s (32 atoms, 25 k-points, bands at 38 k-points) to 4.3 min (80 atoms, 15 k-points, bands at 17 k-points) on 16 vCPUs (AMD EPYC), summing to 8.3 min.", "r²SCAN single point with band energies (8 atoms, 5×5×5 k-mesh, bands at 1 k-point): 11 s on 4 vCPUs (AMD EPYC).", "HSE06 single point with band energies (8 atoms, 5×5×5 k-mesh, bands at 3 k-points): 51 s on 16 vCPUs (AMD EPYC).", "HSE06 single point, 4 runs (cell with vacuum): from 6.0 min (24 atoms, 9 k-points) to 48 min (48 atoms, 4 k-points) on 16 vCPUs (AMD EPYC), summing to 2.1 h.", "Together these used 48 vCPU-hours.", "These runs were for 5 cuts of its faces together."]}}